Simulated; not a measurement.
{"formula": "C24H18Cl2N2PdS2", "space_group": "P-1", "property": "Bader charges", "method": {"name": "r²SCAN+rVV10, with Bader's analysis of the density", "program": "our DFT code", "known_error": "In our tests on over 100 crystals, our DFT code's and VASP's mean charges of an element differed by 0.01 e in the median, and by about 0.3 e at most, in perchlorates, where our DFT code's match a calculation with all the electrons."}, "notes": ["Sites are numbered by element in the order of the structure's list, and are given only where an element's atoms differ by 0.05 e or more.", "A Bader charge is not an oxidation state: in a salt it's usually smaller, and in an alloy it also counts how the atoms share the space.", "Our own script averages the atoms' charges, and gives any maximum of the density on a bond between two like atoms of a non-metal or metalloid to those atoms."], "caution": "The crystal's structure or ground state is in some doubt; see the notes after the results.", "values": {"mean_charges_e": {"N": -1.33, "H": 0.11, "Pd": 0.47, "C": 0.04, "S": 0.22, "Cl": -0.58}, "charges_of_unlike_sites_e": {"H1": 0.47, "H2": 0.07, "H3": 0.09, "H4": 0.07, "H5": 0.04, "H6": 0.07, "H7": 0.05, "H8": 0.08, "H9": 0.05, "C1": -0.02, "C2": -0.02, "C3": 0.46, "C4": -0.01, "C5": -0.18, "C6": 0.47, "C7": 0.0, "C8": -0.01, "C9": -0.17, "C10": -0.02, "C11": 0.0, "C12": -0.01}, "mean_basin_volumes_Å3": {"N": 12.2, "H": 6.4, "Pd": 22.6, "C": 10.6, "S": 21.1, "Cl": 30.8}}, "structure": {"cell": {"a": 7.416, "b": 8.875, "c": 8.757, "alpha": 70.45, "beta": 80.53, "gamma": 87.2}, "sites": [["N", "2i", 0.1652, 0.5934, 0.883], ["H", "2i", 0.1308, 0.4875, 0.8734], ["H", "2i", 0.0944, 0.5874, 0.6018], ["H", "2i", 0.1311, 0.8117, 0.3412], ["H", "2i", 0.2221, 0.3259, 0.1115], ["H", "2i", 0.2508, 0.0743, 0.3251], ["H", "2i", 0.3205, 0.1115, 0.5797], ["H", "2i", 0.3907, 0.2971, 0.3419], ["H", "2i", 0.4819, 0.8031, 0.1711], ["H", "2i", 0.4717, 0.4646, 0.6323], ["Pd", "1a", 0, 0, 0], ["C", "2i", 0.1441, 0.7027, 0.5957], ["C", "2i", 0.1672, 0.8289, 0.4492], ["C", "2i", 0.1849, 0.7215, 0.739], ["C", "2i", 0.2337, 0.9762, 0.4405], ["C", "2i", 0.2473, 0.8717, 0.7297], ["C", "2i", 0.2535, 0.5803, 0.0135], ["C", "2i", 0.2733, 0.9974, 0.5811], ["C", "2i", 0.2765, 0.4297, 0.128], ["C", "2i", 0.3249, 0.7144, 0.0342], ["C", "2i", 0.3711, 0.4148, 0.256], ["C", "2i", 0.4235, 0.698, 0.1608], ["C", "2i", 0.4476, 0.548, 0.2718], ["S", "2i", 0.2847, 0.9089, 0.9077], ["Cl", "2i", 0.1094, 0.2506, 0.8231]], "relaxed_in": "r²SCAN+rVV10", "starting_structure": "a measured one from the Crystallography Open Database"}, "ground_state": {"method": "r²SCAN+rVV10", "program": "our DFT code", "energy_above_hull_meV_per_atom": 216, "magnetic_order": "none"}, "notes_on_the_results": {"notes": ["The basins leave out 3% of the cell, where the density is under 0.001 electrons per bohr³.", "The remaining notes are on the crystal's structure and ground state.", "In our tests on crystals of molecules, so narrow a gap in r²SCAN+rVV10 was typically 25 to 40% narrower than HSE06's."]}, "run_times": {"this_property": ["Our DFT code, r²SCAN+rVV10 single point with Bader charges (49 atoms, 80 k-points): 36 s on 16 vCPUs (Intel Xeon)."]}}